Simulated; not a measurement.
{"property": "capture of carriers at a defect's level", "host": "Hf₀.₅Zr₀.₅O₂ in hafnia's polar orthorhombic form, with Hf and Zr in alternate (001) planes", "formula": "HfZrO4", "space_group": "Pc", "defect": "Al on a site of Hf", "symbol": "Al_Hf", "level": "(+1/0)", "series": ["Capture at the levels of Al_Hf in Hf₀.₅Zr₀.₅O₂ in hafnia's polar orthorhombic form, with Hf and Zr in alternate (001) planes", "Capture at the (+1/0) level of Al_Hf in Hf₀.₅Zr₀.₅O₂ in hafnia's polar orthorhombic form, with Hf and Zr in alternate (001) planes, alone and with a neighbouring defect", "Capture at the (+1/0) level of defects on a site of Hf in Hf₀.₅Zr₀.₅O₂ in hafnia's polar orthorhombic form, with Hf and Zr in alternate (001) planes", "Capture at the (+1/0) level of Al on a cation's site, in several hosts"], "method": "Every value is calculated by DFT, and not measured, in our plane-wave PAW DFT code. Each is under its method's name: the screened hybrid HSE06; DD-r²SCAN, which is r²SCAN with a share of 1/ε∞ = 0.205 of unscreened exact exchange; the middle-range hybrid HISS; or plain r²SCAN, whose gap is too narrow. The cell has 144 sites, on r²SCAN's lattice, with one mean-value k-point and smooth cutoffs centred on 510 eV (HSE06 and HISS) and 540 eV (DD-r²SCAN and r²SCAN). Each charge's start came from a search of many sites, shapes and spins in r²SCAN and HSE06, on an earlier build. HSE06 relaxed those starts. To find two states that a downhill path joins, one charge's structure is then given the other charge and relaxed. Each method relaxed both states at those spins, and followed each along the line through the minima, with closed shells kept unpolarised. Lower electronic states were searched for at both minima's structures, and not at the other points. The points take a looser SCF tolerance than the default, which moved a test's energy by under 0.2 meV. Where the carrier leaves its orbital on the defect, the difference of the two curves is extended as a straight line. Levels have Kumagai and Oba's correction (Phys. Rev. B 89, 195205), and count from that method's own band edges. The ions beyond the cell are added, as a second vibration that a point charge displaces, to the relaxation energies, Huang–Rhys factors, light, barriers and cross-sections. Cross-sections follow Alkauskas, Yan and Van de Walle (Phys. Rev. B 90, 075202), on each method's anharmonic curves. All take HSE06's electron–phonon coupling with the bands within 26 meV of the edge, uncorrected for the cell's charge, and a point charge's Sommerfeld factor at HSE06's harmonic mean mass. That analysis is by our own code. There is no spin–orbit coupling, dispersion term, vibrational entropy or narrowing of the gap by vibrations.", "lab_check": {"result": "This kind missed most of the marks that were set before it was compared with measurements. Only its levels passed. The figures are HSE06's, mostly for Si, Ge and GaN, and no gate oxide or silicon nitride was checked.", "levels": "Passed in HSE06 and DD-r²SCAN, and missed in the other two. 55 of 57 were found, and missed by 0.13 eV on average (10% of the gap), and by up to 0.67. DD-r²SCAN's missed by 0.13, HISS's by 0.18 and r²SCAN's by 0.28. Differences within a host missed by 0.14 eV, which is 90% of their mean size, though those over 0.2 eV had the right sign in 93% of pairs. The only three in oxides (Ga₂O₃ and ZnO) were all about 0.4 eV too shallow (34 to 71% of their depth). HSE06's gaps of GaN and AlN are 8% too narrow, and the other hybrids' 5 to 16% too wide. Oxides' gaps may be further off.", "relaxation_energies": "Missed. 20 were too large by 0.17 eV on average (53% of the measured mean), as an offset and not a factor, and the other hybrids' were larger still. In GaN about 0.07 eV of that comes from how the measured ones are defined. Changes within a host were good to 28%, and those over 0.1 eV had the right sign in 96% of pairs. Ten phonon energies were 37% too low, largely as they leave out the ions beyond the cell.", "light": "Missed. All 16 energies were too low, by 0.45 eV on average (17%; DD-r²SCAN's missed by 12% and HISS's by 11%) and by up to 1.3 in ZnO, though changes over 0.2 eV within a host all had the right sign. Ten widths in GaN were within 11% on average, but their order was unreliable.", "cross_sections": "Missed badly. 30 of 44 got a value. The 16 that release under three times their relaxation energy were off by a median factor of 10, and by up to 10⁵. The other 14 were off by a median factor of about 6,000, and by up to 10¹⁰ or more, nearly all too low, as were all 7 at attractive centres.", "barriers": "Missed. The cross-sections' own had a value for only 11, which missed by 0.02 eV on average, or as much as their size. Of the 16 classical barriers on the curves, 8 were under 0.1 eV, and the rest were 0.12 to 2.3 eV. So a high barrier or a small cross-section here doesn't show that the real capture is slow."}, "known_error": "A random sample, of 69 levels of 25 defects, was repeated in HSE06 in a cell about twice as large, at one k-point. In gaps over 2 eV the levels moved by 0.3% of the gap on average, the relaxation energies by 1.5% of their mean and the barriers by 5% of theirs. In narrower gaps those were 1.3%, 7% and 27%, the last mostly in a few cases. Cross-sections typically moved under twofold, but at worst by over 10⁵ (in Ge). By the later, fuller set of those repeats, about one in nine distances between the minima, and one in seven Huang–Rhys factors, moved by 10% or more. Searching 26 crossings in all coordinates changed their barriers by about 20% of their mean, and lowered 5 by over 0.1 eV. In a small cell, VASP's HSE06 repeated 172 sums of the two relaxation energies to 0.3% of their mean in the wider gaps, and to 0.5% in the narrower. In one more it ended in another electronic state, and was 55% higher. A barrier that rests on an extended curve is rough. Searching 61 defects again, with three times the random moves, found a lower state at 7 of their 183 stable charges (4%).", "definitions": "Q is the mass-weighted distance along the straight line from the higher charge's minimum (x = 0) to the lower's (x = 1). A charge's relaxation energy is its energy at the other's structure above its own minimum. Its phonon energy is from the cell's curvature along Q about that minimum, and its Huang–Rhys factor counts the phonons in its relaxation. A barrier on the curves is the least classical energy at which the two states meet, with the carrier at its band's edge. Tunnelling or a crossing off the line can make a real activation energy far lower, and a repulsive centre's field adds to it. Marcus's is (released − λ)²/4λ, for the mean relaxation energy λ, where the two are within twofold. A capture is inverted if it releases more than the final charge's relaxation energy. Light's energies are vertical ones, between the level and that band's edge. They're given where they lie in the gap and both charges keep the carrier on the defect, and don't show that it glows. A width is at half height, for a Gaussian. It takes one vibration along the line for all those in the cell, and so is narrower than they would give wherever soft and stiff ones both take part. A cross-section is for direct capture by many phonons alone, into one final structure, and is the coefficient over √(3kT/m), with the density-of-states mass. It leaves out capture through excited or hydrogen-like states, other vibrations, Auger capture and light, so a real one can be far larger. The carrier is taken to be in its band, though many oxides trap holes by themselves. A host's atom between the sites, with an empty site beside it, has sometimes just swung aside by about 1 Å, with its bonds whole. A small v is a vacancy.", "notes_with_values_in_HSE06_unless_they_name_another_method": ["In this host HSE06 traps a hole with no defect, about 0.35 eV from its band's edge. So a defect binds one only by as much as its level is deeper than that.", "Some of these results are doubtful; see the notes after them."], "band_gap_eV": {"HSE06": 5.62, "DD-r²SCAN": 6.33, "HISS": 6.49, "r²SCAN": 4.47}, "level_above_valence_band_eV": {"HSE06": 0.52, "DD-r²SCAN": 0.9, "HISS": 1.02, "r²SCAN": -0.17}, "distance_between_the_minima_u½Å": {"HSE06": 3.95, "DD-r²SCAN": 3.96, "HISS": 3.39, "r²SCAN": 3.26}, "longest_move_of_an_atom_Å": {"HSE06": 0.47, "DD-r²SCAN": 0.42, "HISS": 0.17, "r²SCAN": 0.42}, "part_of_each_relaxation_energy_from_ions_beyond_the_cell_eV": 0.29, "states": [{"charge": 1, "net_spin_μB": 2, "structure_in_HSE06": "One Al lies 0.35 Å from a 7-fold site of Hf, with 5 O at 1.84 to 1.94 Å.", "relaxation_is_a_rough_one_from_an_extended_curve_in": "HSE06, DD-r²SCAN and r²SCAN", "relaxation_energy_eV": {"HSE06": 1.04, "DD-r²SCAN": 1.16, "HISS": 1.35, "r²SCAN": 0.79}, "phonon_energy_meV": {"HSE06": 26, "DD-r²SCAN": 26, "HISS": 28, "r²SCAN": 19}, "Huang_Rhys_factor": {"HSE06": 33.0, "DD-r²SCAN": 38.0, "HISS": 41.0, "r²SCAN": 29.0}}, {"charge": 0, "net_spin_μB": 1, "structure_in_HSE06": "One Al lies 0.34 Å from a 7-fold site of Hf, with 6 O at 1.91 to 2.00 Å.", "relaxation_energy_eV": {"HSE06": 1.54, "DD-r²SCAN": 1.61, "HISS": 1.38, "r²SCAN": 1.12}, "phonon_energy_meV": {"HSE06": 33, "DD-r²SCAN": 32, "HISS": 30, "r²SCAN": 32}, "Huang_Rhys_factor": {"HSE06": 42.0, "DD-r²SCAN": 45.0, "HISS": 40.0, "r²SCAN": 29.0}}], "electron_capture": {"reaction": "Al_Hf(+1) + e⁻ → Al_Hf(0)", "centre": "attractive", "energy_released_eV": {"HSE06": 5.1, "DD-r²SCAN": 5.43, "HISS": 5.47, "r²SCAN": 4.64}, "barrier_rests_on_an_extended_curve_in": "HSE06, DD-r²SCAN, HISS and r²SCAN", "barrier_on_the_curves_eV": {"HSE06": "over 2.5", "DD-r²SCAN": "over 2.5", "HISS": "over 2.5", "r²SCAN": "over 2.5"}, "Marcus's_barrier_eV": {"HSE06": "over 2.5", "DD-r²SCAN": "over 2.5", "HISS": "over 2.5", "r²SCAN": "over 2.5"}, "emitted_light_eV": {"HSE06": 3.56, "DD-r²SCAN": 3.83, "HISS": 4.09, "r²SCAN": 3.52}, "its_width_at_0_K_eV": {"HSE06": 0.49, "DD-r²SCAN": 0.51, "HISS": 0.53, "r²SCAN": 0.5}, "doubts_on_the_cross_section": "In HSE06 the capture releases over three times its relaxation energy, where one vibration gives far too little, and other routes usually take over. An attractive centre often captures much faster through its hydrogen-like states.", "direct_multiphonon_cross_section_at_300_K_cm²": {"HSE06": "under 1e-24", "DD-r²SCAN": "under 1e-24", "r²SCAN": "under 1e-24"}, "in_HSE06": {"coupling_eV_per_u½Å": 0.014, "coupling_taken_at": "Al_Hf(+1)", "Sommerfeld_factor_at_300_K": 9.2}}, "hole_capture": {"reaction": "Al_Hf(0) + h⁺ → Al_Hf(+1)", "centre": "neutral", "energy_released_eV": {"HSE06": 0.52, "DD-r²SCAN": 0.9, "HISS": 1.02, "r²SCAN": -0.17}, "barrier_rests_on_an_extended_curve_in": "HSE06, DD-r²SCAN and r²SCAN", "barrier_on_the_curves_eV": {"DD-r²SCAN": 0.02, "HISS": 0.02}, "Marcus's_barrier_eV": {"HSE06": 0.11, "DD-r²SCAN": 0.04, "HISS": 0.02, "r²SCAN": 0.33}, "absorbed_light_that_frees_the_carrier_eV": {"HSE06": 2.06, "DD-r²SCAN": 2.5, "HISS": 2.4, "r²SCAN": 0.95}, "direct_multiphonon_cross_section_at_300_K_cm²": {"HSE06": 2.9e-16, "DD-r²SCAN": 3.9e-15, "r²SCAN": 1.4e-20}, "its_range_among_the_hybrids_in_decades": 1.1, "in_HSE06": {"coupling_eV_per_u½Å": 0.012, "coupling_taken_at": "Al_Hf(+1)", "Sommerfeld_factor_at_300_K": 1.0, "coefficient_at_300_K_cm³_per_s": 2.2e-09, "cross_section_cm²": {"150 K": 1.2e-16, "450 K": 4.8e-16}, "its_activation_energy_near_300_K_eV": 0.03}}, "agreement_between_methods": {"the_level_lies": {"in the gap's lower half": "HSE06, DD-r²SCAN and HISS", "outside the gap": "r²SCAN"}, "the_lower_barrier_on_the_curves_is": {"the hole's": "HSE06, DD-r²SCAN, HISS and r²SCAN"}, "the_electron's_capture_is": {"inverted": "HSE06, DD-r²SCAN, HISS and r²SCAN"}, "the_hole's_capture_is": {"not inverted": "HSE06, DD-r²SCAN, HISS and r²SCAN"}, "range_of_λ_among_the_hybrids_as_percent_of_its_mean": 7}, "atoms_in_HSE06": {"orbital_that_takes_the_carrier": "By Löwdin's projections at x = 0.5 and one k-point, which can make like atoms differ, it has 37% on O6 (mostly p), 23% on O8 (mostly p) and 16% on O5 (mostly p), and 7% on the half of the atoms that is furthest from the defect.", "bonds_and_near_distances_that_change_most_Å_from_+1_to_0": ["O6–Al1 2.591 → 1.974", "O6–O8 2.27 → 2.76", "O9–Zr1 2.238 → 2.373", "O5–Hf2 2.566 → 2.438", "O1–Al1 1.841 → 1.959", "O10–Hf1 2.144 → 2.237", "Zr2–O8 2.227 → 2.157"], "columns": "atom | place at x = 0, in Å from the defect's middle | move to x = 1, in Å | moments at x = 0 and 1, in μB | Bader charges likewise", "nearest_atoms": ["Al1 | 0.00 0.00 0.00 | 0.15 -0.15 -0.04 | 0.02 0.01 | 2.58 2.59", "O1 | -1.39 0.80 0.90 | 0.05 -0.03 -0.06 | 0.00 0.00 | -1.49 -1.46", "O2 | 0.47 -1.23 1.34 | -0.03 0.03 0.19 | 0.06 0.01 | -1.45 -1.45", "O3 | 1.17 1.15 1.01 | 0.04 -0.04 -0.01 | 0.00 0.00 | -1.46 -1.45", "O4 | 0.84 0.97 -1.44 | 0.00 0.11 -0.01 | 0.01 0.00 | -1.48 -1.46", "O5 | -0.77 -1.51 -0.95 | -0.11 -0.05 0.00 | 0.84 0.77 | -0.90 -0.94", "O6 | 2.00 -1.27 -1.06 | -0.45 0.05 0.13 | 0.58 0.10 | -0.98 -1.40", "O7 | -1.82 0.91 -1.64 | -0.04 0.06 -0.06 | 0.04 0.01 | -1.33 -1.32", "Zr1 | 2.23 -0.18 -2.86 | -0.09 -0.04 0.11 | 0.00 0.00 | 2.75 2.75", "Hf1 | 2.55 -3.02 -0.21 | -0.03 0.13 -0.06 | 0.00 0.00 | 2.77 2.78", "Hf2 | -2.80 -2.89 -0.20 | 0.03 -0.01 0.00 | 0.00 0.00 | 2.77 2.77", "O8 | 4.19 -1.82 -1.02 | 0.04 -0.02 0.00 | 0.33 0.01 | -1.19 -1.38", "O9 | 3.80 0.82 -4.11 | 0.01 0.00 0.01 | 0.00 0.00 | -1.38 -1.38", "O10 | 3.82 -4.27 0.98 | -0.02 0.02 -0.02 | 0.00 0.00 | -1.38 -1.39", "Zr2 | 4.84 -2.89 -2.87 | -0.01 0.02 0.04 | 0.01 0.00 | 2.75 2.74"]}, "curves_in_HSE06": {"columns": "x | Q in u½Å | the cell's energy in eV above its own minimum, of Al_Hf(+1) | of Al_Hf(0). Brackets mark a point that the curve leaves out, as one charge's electrons are changing their state there or before it, and a dash one that wasn't obtained.", "points": ["-1.16 | -4.57 | 2.637 | (5.346)", "-0.90 | -3.55 | 1.436 | (3.853)", "-0.63 | -2.48 | 0.634 | 2.749", "-0.38 | -1.48 | 0.203 | 2.022", "0.00 | 0.00 | 0.000 | 1.255", "0.25 | 0.99 | 0.066 | 0.780", "0.50 | 1.97 | 0.229 | 0.379", "0.75 | 2.96 | 0.439 | 0.105", "1.00 | 3.95 | (0.594) | 0.000", "1.30 | 5.12 | (0.790) | 0.214", "1.48 | 5.84 | (1.216) | 0.654", "1.66 | 6.55 | (2.013) | 1.465", "1.82 | 7.18 | (3.210) | 2.675"]}, "host_crystal": {"primitive_cell_Å": ["0.0000 5.0511 0.0000", "-0.0077 0.0000 5.0781", "5.2654 0.0000 -0.0080"], "supercell_matrix": [[-2, 1, -1], [1, -2, -1], [-1, -2, 1]], "nearest_image_Å": 12.5, "means_over_directions_in_r²SCAN": {"optical_permittivity": 4.88, "static_permittivity": 23.6, "mean_longitudinal_optical_phonon_meV": 83}, "masses_of_one_band_and_valley_in_HSE06": {"electron": {"density_of_states": 1.8, "harmonic_mean": 1.8}, "hole": {"density_of_states": 2.5, "harmonic_mean": 1.7}}}, "notes_on_the_results": {"notes_with_values_in_HSE06_unless_they_name_another_method": ["The search for starts, in HSE06 or r²SCAN, met a state well under its own lowest Al_Hf(+1), at this charge or another, in which the host had rearranged further or another defect had formed. That state wasn't taken as a start.", "The search for starts, in HSE06 or r²SCAN, met a state well under its own lowest Al_Hf(0), at this charge or another, in which the host had rearranged further or another defect had formed. That state wasn't taken as a start.", "In HSE06 and DD-r²SCAN the carrier moves to other atoms on the way to the conduction band, and the curves follow it. Its first orbital might give a lower barrier.", "In HISS an atom ended over 0.25 Å from its start, so the values are for another structure than HSE06's.", "In r²SCAN the level lies outside the gap, so one of the two charges would give up its carrier to a band.", "With no defect, this host traps two holes in HSE06 as an O–O bond, and this level is little deeper than that, if at all. "]}, "run_times": ["HSE06 relaxation and search for lower electronic states in our DFT code, 3 runs (144 atoms): 34 to 48 s each on one H100.", "HSE06 in our DFT code: both charges' relaxations, the points of both curves, and the searches for lower electronic states (144 atoms): 318 s on one H100.", "HSE06 relaxation of the perfect supercell, and band edges in the primitive cell, in our DFT code (144 atoms): 24 s on one H200.", "HSE06 electron–phonon couplings with the band edges in our DFT code (144 atoms): 114 s on one H100.", "DD-r²SCAN in our DFT code: both charges' relaxations, the points of both curves, and the searches for lower electronic states (144 atoms): 444 s on one H100.", "DD-r²SCAN relaxation of the perfect supercell, and band edges in the primitive cell, in our DFT code (144 atoms): 24 s on one H200.", "HISS in our DFT code: both charges' relaxations, the points of both curves, and the searches for lower electronic states (144 atoms): 438 s on one H100.", "HISS relaxation of the perfect supercell, and band edges in the primitive cell, in our DFT code (144 atoms): 34 s on one H200.", "r²SCAN in our DFT code: both charges' relaxations, the points of both curves, and the searches for lower electronic states (144 atoms): 1,382 s on 32 vCPUs (AMD EPYC 9755).", "r²SCAN relaxation of the perfect supercell, and band edges in the primitive cell, in our DFT code (144 atoms): 17 s on 32 vCPUs (AMD EPYC)."]}